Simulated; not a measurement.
{"formula": "Rb3AcPu2S6", "space_group": "C2/m", "property": "effective masses", "method": {"name": "r²SCAN+rVV10 without spin–orbit coupling or phonons, as the bare bands' conductivity masses, averaged over each edge's carriers at 300 K", "program": "The DFT code and BoltzTraP2 26.3.1"}, "notes": ["A carrier's mass is the harmonic mean over directions.", "The distance to the next band is the least at one k-point, among the states within 0.1 eV of the edge.", "A density-of-states mass is that of one band with both spins which would hold as many carriers.", "The moments are held in their order, which a real crystal may have lost at 300 K. Another order, even of nearly the same energy, can halve or double a heavy mass.", "Values are capped at 50 mₑ. A heavier mass is only rough, and the interpolation's noise can make it far too light.", "In reality an actinide's 5f bands are much changed by spin–orbit coupling and by correlation, which are left out, so the figures for any edge that is made of them are only a rough guide.", "Coordinates of k are in the reciprocal axes of the conventional cell.", "The remaining notes are on the crystal's structure and ground state.", "A partly filled 5f shell has several states in r²SCAN, and a calculation can end in one that is up to 0.1 eV per atom above the lowest, with another gap and another ranking of the magnetic orders.", "r²SCAN puts the filled 5f levels of plutonium too high and the empty ones too low, so the real gap may be much wider than r²SCAN's.", "r²SCAN+rVV10 can choose the wrong magnetic order, or give one to a crystal that really has none."], "caution": "Some of these results are doubtful; see the notes after them.", "structure": {"cell": {"a": 7.398, "b": 12.727, "c": 7.981, "beta": 108.01}, "sites": [["Rb", "2a", 0, 0, 0], ["Rb", "4g", 0, 0.3355, 0], ["Ac", "2d", 0, 0.5, 0.5], ["Pu", "4h", 0, 0.1668, 0.5], ["S", "4i", 0.2187, 0, 0.6985], ["S", "8j", 0.2403, 0.3257, 0.6994]], "relaxed_in": "r²SCAN+rVV10", "starting_structure": "a calculated one from the Alexandria database"}, "values": {"electron_mass_mₑ": 11, "electron_masses_by_direction_mₑ": {"along a": 6.5, "along b": 8.2, "normal to the ab plane": "over 50"}, "electron_density_of_states_mass_mₑ": 7.2, "effective_density_of_conduction_states_at_300_K_per_cm3": 4.9e+20, "conduction_bottom_at": "Γ", "distance_to_the_next_conduction_band_of_its_spin_eV": 0.02, "distance_to_the_conduction_bottom_of_the_other_spin_eV": 0.85, "hole_mass_mₑ": 10, "hole_masses_by_direction_mₑ": {"at 2° from a": 4.9, "along b": 15, "at 2° from the normal to the ab plane": "over 50"}, "hole_density_of_states_mass_mₑ": 4.9, "effective_density_of_valence_states_at_300_K_per_cm3": 2.7e+20, "valence_top_at": "Γ", "distance_to_the_next_valence_band_of_its_spin_eV": 0.0, "distance_to_the_valence_top_of_the_other_spin_eV": 1.69}, "ground_state": {"method": "r²SCAN+rVV10", "program": "dft", "energy_above_hull_meV_per_atom": 8, "magnetic_order": "ferromagnetic", "kind_of_order_is_decided_in_this_method": false}, "notes_on_the_results": {"notes": ["Electrons, whose edge lies at Γ: 6.50 mₑ along a, 8.20 along b and 260 normal to the ab plane, with a harmonic mean of 10.7. Their density-of-states mass, that of one band with both spins which would hold as many carriers as all their valleys do, is 7.22 mₑ. At the edge's own wavevector, the next band of its spin lies 0.06 eV higher. Among the states within 0.1 eV of the edge, that vertical distance falls to about 0.02 eV. The other spin's edge lies about 0.85 eV higher.", "Holes, whose edge lies at Γ: 4.90 mₑ at 2° from a, 14.8 along b and 62 at 2° from the normal to the ab plane, with a harmonic mean of 10.4. Their density-of-states mass, that of one band with both spins which would hold as many carriers as all their valleys do, is 4.90 mₑ. At the edge's own wavevector, the next band of its spin lies 0.04 eV lower. Among the states within 0.1 eV of the edge, that vertical distance falls to zero. The other spin's edge lies about 1.69 eV lower.", "HSE06 puts the conduction bottom at zone-boundary point k = (0, 1, 0), so the electrons' masses may differ from these.", "The gap of these bands, 0.75 eV, is well under HSE06's, 2.26, so their edges may be other states than the real ones, or have other shapes.", "The remaining notes are on the crystal's structure and ground state.", "The ground state's moments on plutonium are the spins alone, without the orbital moments that spin–orbit coupling brings. The real moments on plutonium, and their order, may be quite different, or they may vanish.", "The magnetic order is undecided, since the lowest states are too close to rank with confidence.", "The gap depends on the order: in r²SCAN+rVV10 and on the same k-points, another state, with opposed spins and no net moment, has a gap that is 0.19 eV wider."], "on_the_method": {"known_error": "We have no test on magnets or on bands as narrow as its electrons' and holes', whose masses depend strongly on the functional, and whose real carriers often hop as small polarons."}}, "run_times": {"this_property": ["r²SCAN+rVV10 single point with band energies, 5 runs (12 atoms, 144 k-points, spin-polarised): from 62 s (bands at 256 k-points) to 3.8 min (bands at 320 k-points) on 16 vCPUs, summing to 14 min.", "BoltzTraP2, band interpolation and Boltzmann transport (12 atoms, 10 bands, 562 irreducible k-points): 7 s on 4 vCPUs (Intel Xeon).", "Together these used 3.8 vCPU-hours."]}}